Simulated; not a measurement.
{"formula": "TaMo3", "space_group": "P4/nmm", "property": "Bader charges", "method": {"name": "r²SCAN, with Bader's analysis of the density", "program": "our DFT code", "known_error": "In our tests on over 100 crystals, our DFT code's and VASP's mean charges of an element differed by 0.01 e in the median, and by about 0.3 e at most, in perchlorates, where our DFT code's match a calculation with all the electrons."}, "notes": ["Sites are numbered by element in the order of the structure's list, and are given only where an element's atoms differ by 0.05 e or more.", "A Bader charge is not an oxidation state: in a salt it's usually smaller, and in an alloy it also counts how the atoms share the space.", "Our own script averages the atoms' charges, and gives any maximum of the density on a bond between two like atoms of a non-metal or metalloid to those atoms.", "Electrons between the atoms, as in an electride, count as an atom's unless the density has a maximum there.", "The values leave out spin–orbit coupling."], "values": {"mean_charges_e": {"Ta": 0.59, "Mo": -0.2}, "charges_of_unlike_sites_e": {"Mo1": -0.01, "Mo2": -0.3, "Mo3": -0.29}, "mean_basin_volumes_Å3": {"Ta": 15.3, "Mo": 16.4}}, "structure": {"origin_choice": 2, "cell": {"a": 3.179, "c": 12.798}, "sites": [["Ta", "2c", 0.25, 0.25, 0.1889], ["Mo", "2c", 0.25, 0.25, 0.4373], ["Mo", "2c", 0.25, 0.25, 0.6823], ["Mo", "2c", 0.25, 0.25, 0.9403]], "relaxed_in": "r²SCAN", "starting_structure": "a calculated one from the Alexandria database"}, "ground_state": {"method": "r²SCAN", "program": "our DFT code", "energy_above_hull_meV_per_atom": 0, "magnetic_order": "none"}, "run_times": {"this_property": ["Our DFT code, r²SCAN single point with Bader charges (8 atoms, 676 k-points): 36 s on 4 vCPUs (Intel Xeon)."]}}